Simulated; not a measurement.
{"step": "Al(CH3)3* → Al(CH3)2* + CH3*", "covered_by": "chd*, 3 in the cell, or 1.9 a nm²", "abbreviations": {"chd": "1,3-cyclohexadiene, C6H8"}, "face": "RuAl(100)", "about": "Part of a network of reactions for the thermal atomic layer deposition of RuAl on itself. The slab was cut from the crystal at rev-vdW-DF2's lattice (a = 2.993 Å), and is 8.8 Å thick, with its lowest 57% of atoms held and Al outermost. In rev-vdW-DF2 it had the lowest surface energy of 8 endings of 5 low-index faces that aren't polar, each in its smallest cell, at chemical potentials midway between those of the film's equilibria with its two neighbouring solids. In rev-vdW-DF2's tests of this slab with Cl, CO and an adatom, a finer k-mesh than the energies' moved an energy of adsorption by up to 0.02 eV (0.9%), a wider cell (where the site was the same) by 0.02 eV (0.9%), and more held layers by 0.02 eV (1.2%), where the percentages are of those energies' mean size.", "method": "Plane-wave PAW DFT in our DFT code. rev-vdW-DF2 made the structures and vibrations, from starts that learned potentials proposed, and r²SCAN+rVV10, optB88-vdW and RPBE are single points on those structures. optB88-vdW is close kin to rev-vdW-DF2, so their agreement shows little. RPBE has no dispersion, so it binds large fragments too weakly, to the slab and to each other. A star marks what is adsorbed. Energies are electronic, with no zero-point energy unless they say so. PET-MAD ran with D3 dispersion. The slab is Al72Ru54, with its lowest 72 atoms held, in a cell of 1.61 nm² by 27.5 Å, with a dipole correction. Its k-mesh is 2×2 shifted for structures and 3×3 for energies, which are extrapolated from a Gaussian smearing of 0.2 eV. Each energy had a search for lower electronic states. rev-vdW-DF2's also tested for a magnet, and the other methods have spin only where it found one. In a bond or a structure the slab's atoms are marked (s) and the layer's (l), and z is from the slab's highest atom under the layer alone. Atoms count as bonded within 1.22 times the sum of their covalent radii plus 0.1 Å, and hollows of different stacking aren't told apart. Wavenumbers are with the slab held still, so by the reduced mass the stretch of a bond to one of its atoms is too low, by up to about half where that atom is much the lighter. The layer is held still too, so the stretch of a heavy atom's bond to one of its light atoms can be several times too low. The layer's copies are spectators, and whatever the equation names is added to them. Every structure has that same count, which stay whole on the slab but are arranged anew, and its energy is taken against the layer alone, as its own search arranged it, which needn't be the lowest way. What is added can squeeze the spectators into the rest of a small cell, which can cost more than on a wide face at this coverage. Only a metal atom that is added, bare or in a complex, may bond to spectators, and not if one of its ligands is their like. Any other bond to one counts as another species, and so as another step. Whether such a layer would form, or last at a process's temperature, isn't tested here. Each reactant and product is at its lowest found, in a cell of its own with the whole layer. But Al(CH3)3* was sought by landing the free molecule, so a lower form may lie behind a barrier. A path may pass through such a form, and the values still count from the given one.", "the_layer_alone_in_rev-vdW-DF2": {"copies_by_their_bonds": {"C to 1 Al (×4)": 2, "C to 1 Al (×3)": 1}}, "search": "The learned potential PET-MAD began 18 scans and 40 guesses with the bonds half made, tried tops in 96 further arrangements of the spectators, and refined the lowest. DFT tried 2 of its lowest paths, and a lower one may exist. Moves between sites, of the spectators too, are taken to be faster than the step.", "known_errors": ["Against 15 barriers of small molecules on Ru, Rh, Ir and NiAl, derived from measurements (three are those of functionals that match molecular beams, one of them RPBE), the mean absolute error was 0.41 eV (46% of the mean size) in rev-vdW-DF2, 0.50 (55%) in r²SCAN+rVV10, 0.35 (39%) in optB88-vdW and 0.16 (18%) in RPBE. On average rev-vdW-DF2 put the 7 from the gas 0.56 eV (77%) too low, the 5 splittings on the surface 0.29 eV (31%) too low and the 3 recombinations 0.28 eV (22%) too high. In rev-vdW-DF2, 29 differences between them of over 0.2 eV (0.87 on average) were 58% off, and 86% had the right sign. So rev-vdW-DF2 missed our pass mark (0.2 eV and 25%, with differences under 50% off and 85% right in sign). RPBE met it. Trends between faces are barely tested. No measured case had a halogen, a precursor or a large ligand, or was on Mo or a silicide.", "In all 26 whole reactions that were checked against tabulated enthalpies (of metal halides, carbonyls and RuO₄), all four methods put the way from the gaseous precursor to the film too far uphill, by a mean 1.6 to 1.9 eV a molecule (47% to 57% of the mean size). Their spread doesn't show this error, and how it's shared among the steps is unknown.", "That check is of clean faces. Among spectators only two values were checked, water's binding among O on Ru and CO's barrier to burning among O on Rh (with 0.44 of a layer, against the measured 0.5), and the mean absolute error was 0.18 eV (20% of the mean size) in rev-vdW-DF2, 0.33 (37%) in r²SCAN+rVV10, 0.18 (21%) in optB88-vdW and 0.27 (30%) in RPBE. These are too few for a pass.", "A lower arrangement may exist. A fragment that is no step's reactant has seldom had such a start.", "Of 161 random states and tops on covered faces, a search twice as long from another seed found one lower by over 0.1 eV for 29 (18%), by 1.12 eV at most, and only a higher one for 25. It found one for 1 of the 2 that had none.", "In 14 random cases with no spin in the narrower cells, VASP's r²SCAN+rVV10 gave the saddles' heights over their two ends within 0.008 eV of this program's on average (1.0% of their mean size), and 0.04 eV at worst."], "outcome": "The top is a saddle that was converged on DFT's forces, with a negative curvature along its mode. DFT relaxations from its two sides gave the structures before and after it. Those could stop at 0.05 eV/Å, so either may be a shelf and no true minimum.", "top_above_the_reactants_eV": {"covered": {"rev-vdW-DF2": 0.87, "r²SCAN+rVV10": 1.04, "optB88-vdW": 0.83, "RPBE": 0.82, "range": "0.22 eV, 25% of their mean size (0.21 eV without RPBE)"}, "clean": {"rev-vdW-DF2": 0.95, "r²SCAN+rVV10": 1.13, "optB88-vdW": 0.91, "RPBE": 0.85}}, "top_above_the_free_molecule_eV": {"covered": {"rev-vdW-DF2": -0.66, "r²SCAN+rVV10": -0.74, "optB88-vdW": -0.73, "RPBE": 0.6, "range": "1.34 eV, 196% of their mean size (0.08 eV without RPBE)", "signs": "differ, but only by RPBE's"}, "clean": {"rev-vdW-DF2": -0.54, "r²SCAN+rVV10": -0.58, "optB88-vdW": -0.56, "RPBE": 0.3}}, "top_above_the_products_eV": {"covered": {"rev-vdW-DF2": 0.68, "r²SCAN+rVV10": 0.75, "optB88-vdW": 0.67, "RPBE": 0.69, "range": "0.08 eV, 11% of their mean size (0.08 eV without RPBE)"}, "clean": {"rev-vdW-DF2": 0.51, "r²SCAN+rVV10": 0.49, "optB88-vdW": 0.54, "RPBE": 0.61}}, "reaction_energy_eV": {"covered": {"rev-vdW-DF2": 0.19, "r²SCAN+rVV10": 0.28, "optB88-vdW": 0.16, "RPBE": 0.13, "range": "0.15 eV, 79% of their mean size (0.12 eV without RPBE)", "signs": "agree"}, "clean": {"rev-vdW-DF2": 0.43, "r²SCAN+rVV10": 0.63, "optB88-vdW": 0.37, "RPBE": 0.24}}, "rise_of_the_top_from_the_clean_face_eV": {"rev-vdW-DF2": -0.12, "r²SCAN+rVV10": -0.16, "optB88-vdW": -0.17, "RPBE": 0.3, "range": "0.47 eV, 251% of their mean size (0.05 eV without RPBE)", "signs": "differ, but only by RPBE's"}, "entrance": "PET-MAD pressed the molecule through the layer onto the slab and lifted it off in several ways, and DFT relaxed only the highest point of the lowest one or two, with the height of its centre held and springs that keep its bonds from stretching far, which can raise it. A point whose layer then moved by over 0.8 Å is passed over, so the easiest way in may be lower. It lay 3.7 Å from the slab, and at -0.35 eV against the free molecule in rev-vdW-DF2. So no clear barrier over the gas was seen, but the potential may hide one further in.", "rates": {"about": "By transition-state theory, at kT/h over the highest in free energy of the top and the two sides, with no tunnelling, diffusion or count of equivalent paths. Where two fragments meet, a constant is per site, and is to be multiplied by both coverages. The adsorbate's atoms vibrate harmonically on a rigid slab, with imaginary modes and those under 50 cm⁻¹ raised to that, which understates the entropy of what is loosely bound. They leave out the layer's own vibrations and the entropy of its arrangements.", "°C": [200, 300, 400], "forward": {"rev-vdW-DF2_zero_point_change_to_the_top_eV": -0.06, "rev-vdW-DF2_prefactor_over_the_top_at_300_°C_per_s": "9.6e+12", "log10_rate_constant_per_s": {"rev-vdW-DF2": [4.2, 5.8, 6.9], "r²SCAN+rVV10": [2.5, 4.4, 5.7], "optB88-vdW": [4.7, 6.2, 7.2], "RPBE": [4.8, 6.3, 7.3], "range": [2.3, 1.9, 1.6], "range_without_RPBE": [2.2, 1.8, 1.5]}}, "backward": {"rev-vdW-DF2_zero_point_change_to_the_top_eV": -0.04, "rev-vdW-DF2_prefactor_over_the_top_at_300_°C_per_s": "3.9e+12", "log10_rate_constant_per_s": {"rev-vdW-DF2": [5.7, 7.0, 7.8], "r²SCAN+rVV10": [4.9, 6.3, 7.3], "optB88-vdW": [5.8, 7.0, 7.9], "RPBE": [5.7, 6.9, 7.8], "range": [0.9, 0.7, 0.6], "range_without_RPBE": [0.9, 0.7, 0.6]}}, "from_the_gas": {"about": "Of an ideal gas that is trapped at every collision, and then either leaves or takes this step, on 15 sites a nm². It assumes a free way to where the path begins, which may be a ready hole in the layer, so the real chance may be orders of magnitude lower.", "collisions_per_site_and_s_at_10_Pa": [9500.0, 8600.0, 8000.0], "log10_chance_per_collision_if_the_way_in_is_free": {"rev-vdW-DF2": [-0.1, -0.5, -1.2], "r²SCAN+rVV10": [0.0, -0.2, -0.7], "optB88-vdW": [0.0, -0.2, -0.7], "RPBE": [-12.7, -11.5, -10.6], "range": [12.7, 11.3, 9.9], "range_without_RPBE": [0.1, 0.3, 0.5]}}}, "in_rev-vdW-DF2": {"apart": {"Al(CH3)3*": "Al to 4 Al and 1 Ru; C to 1 Al (×2)", "Al(CH3)2*": "Al to 4 Al and 1 Ru; C to 1 Al", "CH3*": "C to 1 Al"}, "along_the_path": {"before": {"eV_against_the_top_on_the_structures_mesh": -0.89, "parting_Al1–C10_Å": 2.15, "bonded": "Al to 4 Al and 1 Ru; C to 1 Al (×2)"}, "top": {"eV_against_the_top_on_the_structures_mesh": 0.0, "parting_Al1–C10_Å": 3.68, "bonded": "Al to 4 Al and 1 Ru; C to 1 Al; C to 2 Al"}, "after": {"eV_against_the_top_on_the_structures_mesh": -0.36, "parting_Al1–C10_Å": 4.43, "bonded": "Al to 4 Al and 1 Ru; C to 1 Al (×2)"}}, "at_the_top": {"bonds_to_the_slab_Å": {"Al1–Ru(s)": [2.47], "Al1–Al(s)": [2.61, 2.79, 2.88, 3.0], "C6–Al(s)": [2.38], "C10–Al(s)": [2.25, 2.36]}, "own_bonds_Å": {"Al1–C2": 1.98, "Al1–C6": 2.07}, "bader_charge_e": -0.4, "bader_charges_e": {"Al1": 1.96, "C2": -0.7, "C6": -0.84, "C10": -0.78}, "work_function_eV": {"the_layer_alone": 3.58, "with_it": 3.58}, "wavenumbers_cm-1": "196i 85 98 109 148 175 184 194 211 215 225 276 315 354 489 553 574 582 608 615 676 1142 1171 1212 1366 1374 1381 1390 1395 1399 2865 2882 2906 2916 2930 2970 2983 2986 3000", "to_the_nearest_spectators_Å": ["H7–H(l) 2.04", "H12–H(l) 2.44", "H3–H(l) 2.56"], "structure_Å": "Al1 0.00 0.00 1.40; C2 -1.17 -0.16 3.00; H3 -2.23 -0.31 2.77; H4 -1.09 0.75 3.63; H5 -0.85 -1.01 3.63; C6 1.90 0.06 2.23; H7 2.95 0.09 1.88; H8 1.81 0.96 2.87; H9 1.86 -0.83 2.89; C10 -1.43 3.37 1.74; H11 -0.42 3.28 2.20; H12 -1.75 4.35 2.15; H13 -2.07 2.61 2.20; Ru(s) -0.19 0.10 -1.06; Al(s) 2.11 0.06 -0.13; Al(s) -2.48 0.03 -0.29; Al(s) -0.23 -2.22 -0.27; Al(s) -0.33 2.42 -0.12; Al(s) -2.22 4.21 -0.19; H(l) 4.60 0.62 2.95; H(l) 0.01 5.95 1.60; H(l) -4.27 -1.84 2.57"}}, "notes": ["Some of the clean face's values are from a cell of another width."], "doubts": ["Some of these results are doubtful; see the notes after them."], "notes_on_the_results": {"doubts": ["Al(CH3)2* had the program's warning on its electronic state: density in vacuum."]}, "run_times": ["a search for a fragment's layers with the learned potential PET-MAD (252 atoms): 9,763 s on 16 vCPUs (AMD EPYC).", "anneals by molecular dynamics, and relaxations with a learned potential, and not DFT (168 atoms): 52 s on one shared H100.", "relaxations with a learned potential, and not DFT (168 atoms): 2 s on one shared H100.", "rev-vdW-DF2 relaxation of a slab in our DFT code, 4 runs (168 atoms): 242 to 292 s each on 16 vCPUs (AMD EPYC).", "rev-vdW-DF2 single point on a slab in our DFT code, with a search for lower electronic states, 3 runs (168 to 181 atoms): 46 to 397 s each on 16 vCPUs (AMD EPYC, Intel Xeon).", "a search for a fragment's poses with the learned potential PET-MAD (139 atoms): 931 s on 16 vCPUs (AMD EPYC).", "a search for a step's saddles with the learned potential PET-MAD, 2 runs (139 to 181 atoms): 3,126 to 4,604 s each on 16 vCPUs (AMD EPYC, Intel Xeon).", "a search for a fragment's poses among spectators with the learned potential PET-MAD (181 atoms): 1,580 s on 16 vCPUs (AMD EPYC).", "rev-vdW-DF2 search for a saddle and its ends in our DFT code, with the learned potential PET-MAD choosing the steps (181 atoms): 1,305 s on 16 vCPUs (Intel Xeon).", "r²SCAN+rVV10 single point on a slab in our DFT code, with a search for lower electronic states, 2 runs (168 to 181 atoms): 254 to 400 s each on 16 vCPUs (AMD EPYC, Intel Xeon).", "optB88-vdW single point on a slab in our DFT code, with a search for lower electronic states, 2 runs (168 to 181 atoms): 152 to 231 s each on 16 vCPUs (AMD EPYC, Intel Xeon).", "RPBE single point on a slab in our DFT code, with a search for lower electronic states, 2 runs (168 to 181 atoms): 110 to 183 s each on 16 vCPUs (AMD EPYC, Intel Xeon).", "rev-vdW-DF2 force constants of an adsorbate by finite differences in our DFT code, 3 runs (181 atoms): 624 to 1,153 s each on 16 vCPUs (AMD EPYC, Intel Xeon)."]}